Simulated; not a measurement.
{"formula": "Ba4GaAs4", "space_group": "P4_2/nmc", "property": "Bader charges", "method": {"name": "r²SCAN+rVV10, with Bader's analysis of the density", "program": "our DFT code", "known_error": "In our tests on over 100 crystals, our DFT code's and VASP's mean charges of an element differed by 0.01 e in the median, and by about 0.3 e at most, in perchlorates, where our DFT code's match a calculation with all the electrons."}, "notes": ["A Bader charge is not an oxidation state: in a salt it's usually smaller, and in an alloy it also counts how the atoms share the space.", "Our own script averages the atoms' charges, and gives any maximum of the density on a bond between two like atoms of a non-metal or metalloid to those atoms.", "Electrons between the atoms, as in an electride, count as an atom's unless the density has a maximum there."], "structure": {"origin_choice": 2, "cell": {"a": 9.399, "c": 6.803}, "sites": [["Ba", "8g", 0.25, 0.0167, 0.5572], ["Ga", "2a", 0.75, 0.25, 0.75], ["As", "8g", 0.25, 0.5244, 0.0501]], "relaxed_in": "r²SCAN+rVV10", "starting_structure": "a calculated one from the Alexandria database"}, "values": {"mean_charges_e": {"Ba": 1.32, "Ga": 0.46, "As": -1.43}, "mean_basin_volumes_Å3": {"Ba": 29.7, "Ga": 15.5, "As": 41.6}}, "ground_state": {"method": "r²SCAN+rVV10", "program": "our DFT code", "energy_above_hull_meV_per_atom": 62, "magnetic_order": "none"}, "run_times": {"this_property": ["Our DFT code, r²SCAN+rVV10 single point with Bader charges (18 atoms, 144 k-points): 29 s on 16 vCPUs (Intel Xeon)."]}}